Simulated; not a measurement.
{"formula": "Y2Sc2C", "space_group": "P-3m1", "property": "electric field gradients and quadrupole couplings", "method": {"name": "r²SCAN", "program": "dft", "known_error": "In our tests on 74 crystals, none a known magnet or with a U, 83 quadrupole couplings lay typically 10% from the measured ones, but small ones can be far off, and in four salts with nearly degenerate d orbitals Fe's Mössbauer splittings were mostly 1.6 to 3 times too large."}, "notes": ["The gradients are for atoms at rest. Vzz is the tensor's principal value of largest size. A coupling is the size of eQVzz/h, for the isotope's tabulated quadrupole moment Q (Stone, IAEA, INDC(NDS)-0833, 2021).", "The gradients are those of the magnetic state, whose order, uneven filling of the orbitals or slight distortion can give a site a gradient or an asymmetry that the structure's symmetry forbids. Where it makes a site's atoms differ, the largest is given. An NQR line leaves out the hyperfine field of that order, which would split it.", "The remaining notes are on the crystal's structure and ground state.", "r²SCAN can give a metal moments that are too large, or that the real one lacks, and can choose the wrong order."], "caution": "Some of these results are doubtful; see the notes after them.", "structure": {"cell": {"a": 3.422, "c": 11.693}, "sites": [["Y", "2d", "1/3", "2/3", 0.3755], ["Sc", "2d", "1/3", "2/3", 0.8967], ["C", "1a", 0, 0, 0]], "relaxed_in": "r²SCAN", "starting_structure": "a calculated one from the Open Quantum Materials Database"}, "values": {"sites": {"Y": {"Vzz_1e21_V_per_m2": -6.26, "asymmetry": 0.0}, "Sc": {"Vzz_1e21_V_per_m2": 0.6, "asymmetry": 0.0, "Vzz_axis": "along c", "isotope": "45Sc", "quadrupole_coupling_size_MHz": 3.2, "highest_NQR_line_MHz": 0.687}, "C": {"Vzz_1e21_V_per_m2": 0.49, "asymmetry": 0.0}}}, "ground_state": {"method": "r²SCAN", "program": "dft", "energy_above_hull_meV_per_atom": 75, "magnetic_order": "antiferromagnetic", "kind_of_order_is_decided_in_this_method": false}, "notes_on_the_results": {"notes": ["At Y and C, a coarser mesh of k-points may change the gradient by up to a quarter, or by 0.04 × 10²¹ V/m² where it is small.", "The remaining notes are on the crystal's structure and ground state.", "The magnetic order is undecided, since the lowest states are too close to rank with confidence."]}, "run_times": {"this_property": ["r²SCAN single point with electric field gradients, 2 runs (10 atoms, spin-polarised): 38 s (900 k-points) and 94 s (2,178 k-points) on 16 vCPUs (AMD EPYC)."]}}